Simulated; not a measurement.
{"formula": "Cu6ZnO8", "space_group": "Fm-3m", "property": "orbital make-up of the electronic states", "method": {"name": "r²SCAN, with Löwdin's projections of the states", "program": "our DFT code", "known_error": "In our tests on 61 crystals, our DFT code and VASP agreed within 0.05 eV on a centre and 1 point on a share nine times in ten, but another choice of orbitals often changes a share by 10 to 60% of itself, and typically moves a centre by 0.1 eV, or by 0.3 for an early metal's d and 0.7 for a metal's p."}, "notes": ["Our DFT code projects the states on free atoms' orbitals, made orthogonal by Löwdin's method, and our own script averages over energy, so counts and shares are approximate.", "A shell's centre is the mean energy of the middle 80% of its filled states, over all its element's atoms, and its marks are the means around their 10% and 90% points. Its count includes its share of the bonds, so a formally empty shell has one too.", "What a shell has below the lowest energy that is counted, as in the 2s bands of N, O and F, is left out, so its count can be short.", "In our tests against measurement (in arXiv:1505.05245 and arXiv:2007.11150), r²SCAN put the d states of Zn and Cd 1.6 to 3.2 eV too high.", "Energies are from the Fermi level, and states are counted down to −12 eV, or −17 for Zn 3d. A shell may have gaps between its marks, so its centre is a mean and needn't be a level. Weight in a distant band can pull a mark far out, and the centre too.", "Densities of states are of both spins, and are converged to about 5%, except beside narrow peaks and in dips. Those at the Fermi level are averaged over about 0.1 eV, so beside a steep edge they take in its tail.", "The rest of the states lies in shells that aren't named, such as most elements' outer s, or in no orbital, as between the atoms. Most metals' empty p shells aren't projected on, so their neighbours' counts and shares take in part of that weight.", "The remaining notes are on the crystal's structure and ground state.", "Without a U, r²SCAN can turn an insulating oxide or halide with moments into a metal.", "r²SCAN can give a metal moments that are too large, or that the real one lacks, and can choose the wrong order."], "caution": "The crystal's structure or ground state is in some doubt; see the notes after the results.", "values": {"filled_shells": {"Cu 3d": {"electrons_per_atom": 9.2, "centre_eV": -3.37, "lower_mark_eV": -6.0, "upper_mark_eV": -1.9}, "Zn 3d": {"electrons_per_atom": 9.9, "centre_eV": -5.04, "lower_mark_eV": -6.3, "upper_mark_eV": -3.5}, "O 2p": {"electrons_per_atom": 5.1, "centre_eV": -4.39, "lower_mark_eV": -6.9, "upper_mark_eV": -1.3}}, "states_at_the_fermi_level_per_eV_per_atom": 0.2, "mean_states_per_eV_per_atom_in_ranges_from_the_fermi_level": {"−1.5 to 0 eV": 0.35, "−0.3 to 0 eV": 0.29, "0 to 0.3 eV": 0.27, "0 to 1.5 eV": 0.3}, "shares_at_the_fermi_level_percent": {"O 2p": 51, "Cu 3d": 42, "Zn 3d": 1, "the rest": 7}, "states_at_the_fermi_level_per_eV_per_atom_of_its_element": {"Cu 3d": 0.21, "Zn 3d": 0.021, "O 2p": 0.19}}, "structure": {"cell": {"a": 9.012}, "sites": [["Cu", "24d", 0, 0.25, 0.25], ["Zn", "4a", 0, 0, 0], ["O", "32f", 0.1417, 0.1417, 0.1417]], "relaxed_in": "r²SCAN", "starting_structure": "a calculated one, made by putting other elements into a structure from the Materials Project or the Crystallography Open Database and relaxing it with the learned potential PET-OMat"}, "ground_state": {"method": "r²SCAN", "program": "our DFT code", "energy_above_hull_meV_per_atom": 46, "magnetic_order": "ferrimagnetic", "kind_of_order_is_decided_in_this_method": false}, "notes_on_the_results": {"notes": ["Within 1.5 eV of the Fermi level the density of states, per eV and atom and averaged over about 0.1 eV, is highest (0.71) at the lower end of that range. Within 1.5 eV of the Fermi level it is lowest (0.057) at −1.00 eV.", "The remaining notes are on the crystal's structure and ground state.", "The magnetic order is undecided, since the lowest states are too close to rank with confidence.", "In its magnetic order, a distortion strains the crystal by up to 0.7% and shifts atoms by up to 0.03 Å, which is averaged out in the structure that is given."]}, "run_times": {"this_property": ["Our DFT code, r²SCAN single point with density of states (15 atoms, 7×7×7 k-mesh, 13×13×13 k-mesh for the density of states, spin-polarised): 86 s on 16 vCPUs (AMD EPYC)."]}}